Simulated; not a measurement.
{"formula": "BaSrSi4", "space_group": "Pnma", "property": "elastic stiffness", "method": {"name": "r²SCAN, from the stresses under strains of about 1% with the atoms relaxed, at 0 K", "program": "dft", "known_error": "In our tests of r²SCAN on semiconductors and insulators without moments, the bulk modulus was typically 6% from the measured one (167 crystals), and the shear modulus 4%, mostly too high (57)."}, "notes": ["The constants are the independent ones, in Voigt's notation, with x along a and y in the plane of a and b.", "The first three moduli are a polycrystal's, as Hill's means of Reuss's and Voigt's bounds, and they give the sound speeds and the Debye temperature. The hydrostatic bulk modulus is a single crystal's, in the limit of zero pressure. The minimum conductivity is Cahill's estimate of what vibrations alone would carry in the same solid fully disordered, at high temperature, and isn't the crystal's.", "An elastically stable crystal can still have unstable vibrations."], "caution": "Some of these results are doubtful; see the notes after them.", "values": {"bulk_modulus_GPa": 31.3, "shear_modulus_GPa": 16.5, "young_modulus_GPa": 42.1, "poisson_ratio": 0.28, "elastically_stable": true, "elastic_constants_GPa": {"C11": 29.1, "C12": 26.4, "C13": 27.4, "C22": 68.4, "C23": 19.9, "C33": 59.6, "C44": 21.0, "C55": 26.9, "C66": 23.8}, "density_g_per_cm3": 3.31, "hydrostatic_bulk_modulus_GPa": 28.8, "bulk_modulus_bounds_GPa": [28.8, 33.8], "shear_modulus_bounds_GPa": [13.1, 19.9], "universal_anisotropy_index": 2.8, "bulk_over_shear_modulus": 1.9, "young_moduli_along_x_y_z_GPa": [11.7, 43.7, 33.2], "linear_compressibilities_along_x_y_z_per_TPa": [30.3, 2.32, 2.07], "longitudinal_sound_speed_km_per_s": 4.02, "transverse_sound_speed_km_per_s": 2.24, "mean_sound_speed_km_per_s": 2.49, "debye_temperature_K": 243, "minimum_lattice_thermal_conductivity_W_per_m_K": 0.51}, "structure": {"cell": {"a": 9.158, "b": 6.578, "c": 11.25}, "sites": [["Ba", "4c", 0.019, 0.25, 0.1868], ["Sr", "4c", 0.3579, 0.25, 0.906], ["Si", "4c", 0.1981, 0.25, 0.4624], ["Si", "4c", 0.4047, 0.25, 0.5952], ["Si", "8d", 0.1874, 0.0684, 0.6465]], "relaxed_in": "r²SCAN", "starting_structure": "a calculated one from the Alexandria database"}, "ground_state": {"method": "r²SCAN", "program": "dft", "energy_above_hull_meV_per_atom": 50, "magnetic_order": "none"}, "notes_on_the_results": {"notes": ["The crystal is so anisotropic that its polycrystal's shear modulus, and what follows from that, is only a rough guide.", "The remaining notes are on the crystal's structure and ground state.", "Another structure of this formula, one from the Materials Project in space group C222_1, lies 37 meV per atom below the crystal.", "At its size, the gap in r²SCAN is typically 20 to 40% too narrow, by our tests, and can be under half the real one."]}, "run_times": {"this_property": ["r²SCAN relaxation in a fixed cell for the elastic constants, 7 runs (24 atoms, 36 k-points): from 9 s (1 step) to 27 s (5 steps) on 16 vCPUs (AMD EPYC), summing to 2.3 min."]}}